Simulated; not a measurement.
{"step": "Me-amd* + H2O* → HMe-amd* + OH*", "abbreviations": {"HMe-amd": "N,N'-dimethylacetamidine, C4H10N2", "Me-amd": "N,N'-dimethylacetamidinate, C4H9N2"}, "face": "Co(0001)", "about": "Part of a network of reactions for the thermal atomic layer deposition of Co on itself. The slab was cut from the crystal at rev-vdW-DF2's lattice (a = 2.478, c = 4.003 Å), and is 6.0 Å thick, with its lowest 50% of atoms held. It's a magnet in rev-vdW-DF2, with up to 1.7 μB on an atom, and the learned potentials that proposed its structures take no spin. In rev-vdW-DF2's tests of this slab with Cl, CO and an adatom, a finer k-mesh than the energies' moved an energy of adsorption by up to 0.02 eV (1.2%), a wider cell (where the site was the same) by 0.01 eV (0.7%), and more held layers by 0.02 eV (0.9%), where the percentages are of those energies' mean size. r²SCAN+rVV10 makes the clean slab a stronger magnet than rev-vdW-DF2 does (1.80 μB an atom against 1.67), and can stand apart on it: counted from CH₄ and H₂, it puts a C atom 0.67 eV higher, against at most 0.13 on the pure metals without spin.", "method": "Plane-wave PAW DFT in our DFT code. rev-vdW-DF2 made the structures and vibrations, from starts that learned potentials proposed, and r²SCAN+rVV10, optB88-vdW and RPBE are single points on those structures. optB88-vdW is close kin to rev-vdW-DF2, so their agreement shows little, and RPBE has no dispersion, so it binds large fragments too weakly. A star marks what is adsorbed. Each fragment is alone in its cell on a clean face, where a film that grows is crowded and rough. Energies are electronic, with no zero-point energy unless they say so. The slab is Co64, with its lowest 32 atoms held, in a cell of 0.85 nm² by 22.5 Å, with a dipole correction. Its k-mesh is 2×2 shifted for structures and 3×3 shifted for energies, which are extrapolated from a Gaussian smearing of 0.2 eV. Each energy had a search for lower electronic states. rev-vdW-DF2's also tested for a magnet, and the other methods have spin only where it found one. Wavenumbers are with the slab held still, so by the reduced mass the stretch of a bond to one of its atoms is too low, by up to about half where that atom is much the lighter. Reactants and products are each at their lowest found, and apart, from runs that aren't among those timed here. Atoms count as bonded within 1.22 times the sum of their covalent radii plus 0.1 Å, and hollows of different stacking aren't told apart.", "search": "The learned potential PET-MAD began 18 scans and 40 guesses with the bonds half made, and refined the lowest, which it also tried at 24 other places. Another learned potential climbed from 32 copies of the lowest tops. DFT tried 2 of the lowest paths, and a lower one may exist. Moves between sites and conformers are taken to be faster than the step. One calculator jumped between all these structures, which is the likely cause of any warning on its trajectory's energy.", "known_errors": ["Against 15 barriers of small molecules on Ru, Rh, Ir and NiAl, derived from measurements (three are those of functionals that match molecular beams, one of them RPBE), the mean absolute error was 0.41 eV (46% of the mean size) in rev-vdW-DF2, 0.50 (55%) in r²SCAN+rVV10, 0.35 (39%) in optB88-vdW and 0.16 (18%) in RPBE. On average rev-vdW-DF2 put the 7 from the gas 0.56 eV (77%) too low, the 5 splittings on the surface 0.29 eV (31%) too low and the 3 recombinations 0.28 eV (22%) too high. In rev-vdW-DF2, 29 differences between them of over 0.2 eV (0.87 on average) were 58% off, and 86% had the right sign. So rev-vdW-DF2 missed our pass mark (0.2 eV and 25%, with differences under 50% off and 85% right in sign). RPBE met it. Trends between faces are barely tested. No measured case had a halogen, a precursor or a large ligand, or was on Mo or a silicide.", "A random 162 steps were searched again on PET-MAD alone, about three times as hard and from another seed. In rev-vdW-DF2 its top was over 0.1 eV lower (about 14% of a typical barrier) in 24, and that much higher in 11. Only 10 of the lower ones were converged saddles that lead to the products, and those were at most 0.5 eV lower.", "As a test of the program alone, VASP made r²SCAN+rVV10 single points on the same structures for 1099 steps of smaller fragments without spin. Its barriers differed from our DFT code's by a mean 0.004 eV (0.6% of their mean size), and by at most 0.03."], "outcome": "The top is a saddle that was converged on DFT's forces, with a negative curvature along its mode. DFT relaxations from its two sides gave the structures before and after it. Those could stop at 0.05 eV/Å, so either may be a shelf and no true minimum.", "top_above_the_reactants_eV": {"rev-vdW-DF2": 0.26, "r²SCAN+rVV10": 0.36, "optB88-vdW": 0.29, "RPBE": 0.6, "range": "0.34 eV, 90% of their mean size (0.10 eV without RPBE)"}, "reaction_energy_eV": {"rev-vdW-DF2": -0.27, "r²SCAN+rVV10": -0.46, "optB88-vdW": -0.23, "RPBE": 0.15, "range": "0.61 eV, 220% of their mean size (0.23 eV without RPBE)", "signs": "differ, but only by RPBE's"}, "rates": {"about": "By transition-state theory, at kT/h over the highest in free energy of the top and the two sides, with no tunnelling, diffusion or count of equivalent paths. Where two fragments meet, a constant is per site, and is to be multiplied by both coverages. The adsorbate's atoms vibrate harmonically on a rigid slab, with imaginary modes and those under 50 cm⁻¹ raised to that, which understates the entropy of what is loosely bound.", "°C": [200, 300, 400], "forward": {"rev-vdW-DF2_zero_point_change_to_the_top_eV": -0.1, "rev-vdW-DF2_prefactor_over_the_top_at_300_°C_per_s": "1.2e+11", "log10_rate_constant_per_s": {"rev-vdW-DF2": [9.4, 9.6, 9.8], "r²SCAN+rVV10": [8.3, 8.7, 9.1], "optB88-vdW": [9.1, 9.4, 9.6], "RPBE": [5.8, 6.7, 7.3], "range": [3.6, 2.9, 2.5], "range_without_RPBE": [1.1, 0.9, 0.7]}}, "backward": {"rev-vdW-DF2_zero_point_change_to_the_top_eV": -0.14, "rev-vdW-DF2_prefactor_over_the_top_at_300_°C_per_s": "1.9e+13", "log10_rate_constant_per_s": {"rev-vdW-DF2": [9.0, 9.8, 10.4], "r²SCAN+rVV10": [6.0, 7.3, 8.2], "optB88-vdW": [9.1, 9.9, 10.5], "RPBE": [9.9, 10.6, 11.0], "range": [3.9, 3.3, 2.8], "range_without_RPBE": [3.1, 2.6, 2.3]}}}, "in_rev-vdW-DF2": {"apart": {"Me-amd*": "N to 2 Co; N to 1 Co", "H2O*": "O to 1 Co", "HMe-amd*": "N to 2 Co; C to 1 Co; N to 1 Co", "OH*": "O to 3 Co"}, "along_the_path": {"before": {"eV_against_the_top_on_the_structures_mesh": -0.22, "parting_O16–H17_Å": 1.0, "forming_N11–H17_Å": 1.83, "bonded": "N to 2 Co; N to 1 Co; O to 1 Co"}, "top": {"eV_against_the_top_on_the_structures_mesh": 0.0, "parting_O16–H17_Å": 1.26, "forming_N11–H17_Å": 1.24, "bonded": "N to 2 Co; C to 1 Co; N to 1 Co; O to 1 Co"}, "after": {"eV_against_the_top_on_the_structures_mesh": -0.09, "parting_O16–H17_Å": 1.67, "forming_N11–H17_Å": 1.06, "bonded": "N to 2 Co; C to 1 Co; N to 1 Co; O to 1 Co"}}, "at_the_top": {"bonds_to_the_slab_Å": {"N5–Co(s)": [2.05, 2.05], "C6–Co(s)": [2.31], "N11–Co(s)": [2.04], "O16–Co(s)": [1.98]}, "own_bonds_Å": {"C1–N5": 1.48, "N5–C6": 1.37, "C6–C7": 1.51, "C6–N11": 1.39, "N11–C12": 1.47, "N11–H17": 1.24}, "bader_charge_e": -0.71, "bader_charges_e": {"C1": 0.29, "N5": -1.08, "C6": 0.75, "C7": 0.02, "N11": -1.09, "C12": 0.31, "O16": -1.12}, "work_function_eV": {"clean": 5.21, "with_it": 3.67}, "d_band_centre_of_the_bonded_atoms_when_clean_eV": -1.39, "moment_of_the_cell_μB": {"clean": 106.89, "with_it": 106.14}, "largest_move_of_a_slab_atom_Å": 0.17, "wavenumbers_cm-1": "806i 72 88 97 120 135 182 187 217 225 241 265 298 316 376 403 450 481 513 531 626 711 765 926 987 1008 1069 1075 1091 1101 1129 1260 1314 1344 1356 1390 1397 1403 1415 1427 1434 1440 1452 1558 2850 2886 2903 2915 2947 2985 3004 3013 3050 3642", "structure_Å": "C1 0.00 0.00 2.62; H2 -0.81 -0.70 2.88; H3 -0.46 0.86 2.09; H4 0.47 0.39 3.54; N5 1.04 -0.60 1.76; C6 1.62 -1.75 2.24; C7 0.92 -2.62 3.25; H8 -0.16 -2.65 3.06; H9 1.10 -2.25 4.27; H10 1.29 -3.65 3.19; N11 2.99 -1.84 2.09; C12 3.71 -2.86 2.86; H13 3.52 -2.75 3.94; H14 4.79 -2.73 2.67; H15 3.44 -3.89 2.55; O16 4.33 0.25 2.08; H17 3.58 -0.75 2.18; H18 3.92 1.05 2.45; Co(s) 0.59 -1.81 0.17; Co(s) 1.80 0.34 0.10; Co(s) 3.13 -1.89 0.05; Co(s) 4.34 0.36 0.10"}}, "run_times": ["a search for a fragment's poses with the learned potential PET-MAD (79 atoms): 673 s on 16 vCPUs (Intel Xeon).", "a search for a step's saddles with the learned potential PET-MAD (82 atoms): 1,375 s on 16 vCPUs (AMD EPYC).", "rev-vdW-DF2 search for a saddle and its ends in our DFT code, with the learned potential PET-MAD choosing the steps, 2 runs (82 atoms): 540 to 930 s each on 16 vCPUs (AMD EPYC, Intel Xeon).", "rev-vdW-DF2 relaxation of a slab in our DFT code (64 atoms): 82 s on 16 vCPUs (Intel Xeon).", "rev-vdW-DF2 single point on a slab in our DFT code, with a search for lower electronic states, 3 runs (64 to 82 atoms): 138 to 498 s each on 16 vCPUs (Intel Xeon).", "r²SCAN+rVV10 single point on a slab in our DFT code, with a search for lower electronic states, 2 runs (64 to 82 atoms): 241 to 1,206 s each on 16 vCPUs (AMD EPYC, Intel Xeon).", "optB88-vdW single point on a slab in our DFT code, with a search for lower electronic states, 2 runs (64 to 82 atoms): 277 to 729 s each on 16 vCPUs (Intel Xeon).", "RPBE single point on a slab in our DFT code, with a search for lower electronic states, 2 runs (64 to 82 atoms): 115 to 124 s each on 16 vCPUs (AMD EPYC).", "searches for saddles and their ends with a learned potential, and not DFT (82 atoms): 22 s on one shared H100.", "rev-vdW-DF2 force constants of an adsorbate by finite differences in our DFT code, 3 runs (82 atoms): 656 to 1,719 s each on 16 vCPUs (AMD EPYC, Intel Xeon)."]}